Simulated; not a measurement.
{"formula": "CdTh2N2Se2", "space_group": "P4_2/nmc", "property": "refractive index and optical absorption", "method": {"name": "r²SCAN by independent particles, moved to HSE06's gap, without excitons, local fields, phonons or spin–orbit coupling", "program": "dft", "known_error": "In our tests on 54 crystals with direct gaps over 1.2 eV, it missed the refractive index measured below the gap by 3% on average, while Abbe numbers were about a quarter too high, and absorption near the edge was often only half the measured."}, "notes": ["The onsets share the error of HSE06's gap. In our tests on 150 semiconductors to which it gave 1 to 4 eV, HSE06 missed the measured gap by 0.3 eV on average, and was up to about 1 eV too narrow in ionic ones.", "The remaining notes are on the crystal's structure and ground state.", "The gap in r²SCAN is typically 20 to 30% too narrow, by our tests.", "With spin–orbit coupling a gap in r²SCAN is usually too narrow, so it needn't be nearer the real one than the gap without."], "caution": "Some of these results are doubtful; see the notes after them.", "values": {"refractive_index_at_long_wavelengths": 2.69, "electronic_permittivity": 7.26, "refractive_index_at_589_nm": 2.92, "refractive_index_at_589_nm_by_polarisation": {"across c": 2.94, "along c": 2.87}, "birefringence_at_long_wavelengths": 0.041, "birefringence_at_589_nm": 0.069, "abbe_number": null, "onset_of_direct_absorption_at_1_per_μm_eV": 2.47, "onset_above_band_gap_eV": 0.06, "onset_of_direct_absorption_at_10_per_μm_eV": 3.37, "direct_absorption_at_589_nm_per_μm": 0, "efficiency_of_an_ideal_solar_cell_0.5_μm_thick_by_direct_absorption_percent": 12.2}, "structure": {"origin_choice": 2, "cell": {"a": 4.057, "c": 18.893}, "sites": [["Cd", "2a", 0.75, 0.25, 0.75], ["Th", "4d", 0.25, 0.25, 0.0616], ["N", "4c", 0.75, 0.25, 0.5008], ["Se", "4d", 0.25, 0.25, 0.3423]], "relaxed_in": "r²SCAN", "starting_structure": "a calculated one, made by putting other elements into a structure from the Materials Project or the Crystallography Open Database and relaxing it with the learned potential PET-OMat"}, "ground_state": {"method": "r²SCAN", "program": "dft", "energy_above_hull_meV_per_atom": 17, "magnetic_order": "none"}, "notes_on_the_results": {"notes": ["Every transition is moved up by 0.39 eV, which makes the least direct gap 2.41 eV, as in HSE06. That is also its band gap.", "The transition across r²SCAN's least direct gap, at Γ, is allowed: its Kane energy 2|p|²/m is 4.13 eV, as a mean over polarisations (6.2 across c and 0.00 along c). That is summed over the 2 transitions within about 0.03 eV of the lowest.", "Some polarisation reaches 1 per μm at 2.44 eV, and at 3.00 eV all of them do, a spread of 0.56 eV. By axis, it is first reached at 2.44 eV across c and 3.00 eV along c.", "Up to 9 eV, the mean ε₂, smoothed by 0.1 eV, has peaks of 11 at 4.7 eV and 13 at 5.2 eV.", "The mean index rises by 0.2251 from 656 to 486 nm, for an Abbe number of 8.5, which doesn't count, since the crystal absorbs at or near those wavelengths.", "Sunlight (AM1.5G) offers 7.3 mA/cm² above the band gap of 2.41 eV, of which a film 500 nm thick on a mirror, with no reflection at its front, absorbs 6.3. With only the radiative loss of a perfect absorber with that gap, a film's efficiency would be 12.2%.", "Spin–orbit coupling, which is left out, narrows the least direct gap by 0.16 eV, and may move the onsets by as much."]}, "run_times": {"this_property": ["HSE06 single point with band energies (14 atoms, 36 k-points, bands at 4 k-points): 27 s on 16 vCPUs (Intel Xeon).", "r²SCAN single point with independent-particle optics (14 atoms, 50 k-points, 193 bands, k·p interpolation between the k-points): 2.3 min on 4 vCPUs (Intel Xeon).", "r²SCAN single point with independent-particle optics (14 atoms, 50 k-points, 1 k-point for the optics, 72 empty bands): 24 s on 4 vCPUs (Intel Xeon).", "Together these used 18 vCPU-minutes."]}}